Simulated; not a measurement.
{"formula": "Ba2LaMoO6", "space_group": "C2/m", "property": "magnetic ordering temperature, exchange couplings and magnons", "method": {"name": "r²SCAN+U (U = 2.7 eV on Mo) fit to collinear orders' energies, with a classical Monte Carlo", "program": "The DFT code and UppASD 6.0.2", "known_error": "On oxides and fluorides with a U it was mostly too low, and came within a quarter of the measured ordering temperature for 7 of 9 in our first test but only 1 of 11 in a second, where it gave 0.1 to 2 times the measured one, and it was far too high for a ferromagnetic iodide."}, "notes": ["The couplings are from the energies of collinear orders, with the relaxed crystal held. 15 runs were made, in cells of up to 40 atoms. The k-meshes have 16 to 30 points.", "The magnons are from linear spin-wave theory without anisotropy.", "The Curie–Weiss temperature is much rougher than an ordering temperature, and can have the wrong sign where couplings compete.", "A coupling's neighbours are the number of such pairs that an atom of its first site has, on average.", "With the same couplings, quantum spins S would have mean-field and Curie–Weiss temperatures (S + 1)/S times as large as these classical ones.", "With a U the couplings and magnons may still be too strong. Classical spins order too low, which can hide that in the temperature.", "The remaining notes are on the crystal's structure and ground state.", "The gap in r²SCAN+U may be too narrow, but a U on Mo or W can also open a gap in a crystal that is really a metal.", "r²SCAN+U can choose the wrong magnetic order, or give one to a crystal that really has none.", "A U can give moments to a compound with one d electron that really has none, as it does the metal SrVO₃, and VO₂, whose ions really pair.", "With a U, an order of the d orbitals can distort a crystal far more than it really does."], "caution": "The crystal's structure or ground state is in some doubt; see the notes after the results.", "values": {"neel_temperature_K": 26, "mean_field_temperature_K": 40, "curie_weiss_temperature_K": -36, "model_keeps_the_order": true, "magnon_bandwidth_meV": 23, "fastest_magnon_speed_km_per_s": 14, "slowest_magnon_speed_km_per_s": 2.9, "mean_spins_with_what_they_induce_μB": {"Mo": 1.0}, "chief_couplings": [{"pair": "Mo–Mo", "distance_Å": 6.03, "neighbours": 2, "spins": "opposed", "J_meV": -0.13}, {"pair": "Mo–Mo", "distance_Å": 6.03, "neighbours": 2, "spins": "opposed", "J_meV": 0.02}, {"pair": "Mo–Mo", "distance_Å": 6.1, "neighbours": 4, "spins": "parallel", "J_meV": 0.22}, {"pair": "Mo–Mo", "distance_Å": 6.14, "neighbours": 4, "spins": "opposed", "J_meV": -2.41}, {"pair": "Mo–Mo", "distance_Å": 8.47, "neighbours": 2, "spins": "parallel", "J_meV": -0.07}, {"pair": "Mo–Mo", "distance_Å": 8.59, "neighbours": 2, "spins": "parallel", "J_meV": -0.06}]}, "structure": {"cell": {"a": 8.47, "b": 8.771, "c": 6.031, "beta": 134.56}, "sites": [["Ba", "4g", 0, 0.2525, 0], ["La", "2c", 0, 0, 0.5], ["Mo", "2d", 0, 0.5, 0.5], ["O", "4h", 0, 0.2688, 0.5], ["O", "4i", 0.2292, 0, 0.3986], ["O", "4i", 0.3213, 0, 0.0408]], "relaxed_in": "r²SCAN+U (U = 2.7 eV on Mo)", "starting_structure": "a guess, made by putting other elements into another crystal's structure, and relaxing or resizing it with learned potentials"}, "ground_state": {"method": "r²SCAN+U", "program": "dft", "energy_above_hull_meV_per_atom": 18, "magnetic_order": "antiferromagnetic"}, "notes_on_the_results": {"notes": ["They are fitted to E = −Σ J e·e over pairs of unit vectors, so a positive J favours parallel spins. There are 6 couplings, out to 8.6 Å, which take in those of longer bonds. The fit misses the energies by 0.01 meV per spin, where those energies span 11 meV per spin.", "All of one atom's couplings add up to: Mo +10.5 meV. In such a sum each counts as positive where it favours this order. In the model, parallel spins lie 9.8 meV per spin above this order, with the structure held.", "In the model this order is stable against every small turn, so no spiral, canting or other order lies lower.", "The remaining notes are on the crystal's structure and ground state.", "The crystal's relaxation began in space group I4/m with 10 atoms in the primitive cell, and didn't keep that symmetry."]}, "run_times": {"this_property": ["r²SCAN+U single point, 2 runs (20 atoms, 30 k-points, spin-polarised): 20 to 27 s each on 4 vCPUs (Intel Xeon).", "r²SCAN+U single point, 13 runs (40 atoms, spin-polarised): from 11 s (16 k-points) to 53 s (3×3×3 k-mesh) on 16 vCPUs, summing to 4.1 min.", "UppASD, classical Heisenberg Monte Carlo temperature scan with the model's ground state and spin waves (2 spins and 16 couplings per cell, supercells of some thousands of spins): 20 s on 16 vCPUs (AMD EPYC).", "Together these used 74 vCPU-minutes."]}}